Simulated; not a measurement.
{"formula": "TlSnSbBr6", "space_group": "P4_2nm", "property": "Mössbauer parameters", "of": {"nucleus": "119Sn"}, "method": {"name": "r²SCAN+rVV10", "program": "dft", "known_error": "In our tests its isomer shifts missed 27 measured ones by 0.12 mm/s on average, and its splittings were typically a quarter off, and too large for tin(II)."}, "notes": ["The parameters are for atoms at rest. Velocities are for the γ ray of 23.87 keV. The splitting has the sign of eQVzz, for the excited level's tabulated quadrupole moment Q of −132 mb (Stone, IAEA, INDC(NDS)-0833, 2021).", "The isomer shift is against CaSnO₃ or SnO₂, from the density at the nucleus by a straight line that is fitted to the measured shifts of 27 sites. How well it ranks similar crystals hasn't been tested.", "Spin–orbit coupling is left out, which can move the gradients at and beside Tl, Sn and Sb. In our tests it moved some heavy elements' by next to nothing, and Bi's in Bi₂Se₃ by over half.", "The remaining notes are on the crystal's structure and ground state.", "Without spin–orbit coupling, the gap in r²SCAN+rVV10 of a halide of Tl or Pb is typically about 10% too narrow.", "With spin–orbit coupling a gap in r²SCAN+rVV10 is usually too narrow, so it needn't be nearer the real one than the gap without."], "structure": {"cell": {"a": 7.191, "c": 12.819}, "sites": [["Tl", "2a", 0, 0, 0], ["Sn", "2a", 0, 0, 0.3264], ["Sb", "2a", 0, 0, 0.6662], ["Br", "4c", 0.1827, 0.1827, 0.5006], ["Br", "4c", 0.2101, 0.2101, 0.8113], ["Br", "4c", 0.2267, 0.2267, 0.1758]], "relaxed_in": "r²SCAN+rVV10", "starting_structure": "a calculated one from the Alexandria database"}, "values": {"sites": {"Sn": {"isomer_shift_mm_per_s": 4.07, "quadrupole_splitting_mm_per_s": 0.14, "Vzz_1e21_V_per_m2": -1.63, "asymmetry": 0.34, "Vzz_axis": "along c"}}}, "ground_state": {"method": "r²SCAN+rVV10", "program": "dft", "energy_above_hull_meV_per_atom": 81, "magnetic_order": "none"}, "notes_on_the_results": {"notes": ["By Löwdin's projections, Sn's valence shell holds 1.92 s and 1.45 p electrons, of which the p orbital along the axis of Vzz holds 0.49 electrons, and the two across it 0.48 each on average. These counts move charge from anions to cations, so they compare only between sites with like neighbours, and to about 0.03 electron. In our tests an imbalance of under 0.2 electron followed the gradient poorly. In a few test crystals an s electron was worth about +3.6 mm/s of shift, and a p electron −0.4."]}, "run_times": {"this_property": ["r²SCAN+rVV10 single point with electric field gradients (18 atoms, 64 k-points): 50 s on 4 vCPUs (Intel Xeon).", "r²SCAN+rVV10 single point (18 atoms, 64 k-points): 53 s on 4 vCPUs (Intel Xeon).", "Together these used 6.9 vCPU-minutes."]}}